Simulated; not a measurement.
{"material": "amorphous SiO₂/largely crystalline HfO₂ with an oxide layer of 75% Mo and 25% Pb", "family": "dipole layers between amorphous silica and largely crystalline hafnia", "design": {"dopant": "Mo", "codopant": "Pb", "share": 25}, "added_cations_1e14_per_cm2": {"Mo": 5.44, "Pb": 1.81}, "method": "Learned potentials made this structure. NEP89 quenched the two films, and PET-MAD relaxed them, and then, with every mass set to 25 u, melted the middle of the stack at 5000 K, held it at 3200 K for 4.5 ps, cooled it to 1400 K in 9 ps and then to 100 K, and relaxed it. r²SCAN at 500 eV (PAW, Γ point, dipole correction) then relaxed it for up to 12 steps, towards 0.12 eV/Å. Atoms tagged 0 stayed where the potentials put them, and those tagged 2 moved as one body. The undoped stacks' and crystalline oxides' values were calculated beforehand in the DFT code, with the same PAW files. A threshold shift is the vacuum step of a blank, which is the same stack with a layer of HfO₂, less this stack's.", "check_against_measurements": "This method missed its check: for six elements, differences between mean shifts were 0.32 V off, where 0.25 was allowed and predicting no change gives 0.44. That supports a large change's direction, and not its size. The other quantities are unchecked. No measured shift was compared for Mo. No measured shift was compared for Pb.", "limits": "There is no silicon channel, gate metal or fixed charge, and the layer was put at the interface by hand. The potentials have no explicit long-range electrostatics. PET-MAD's energies favour large dipoles more than r²SCAN's do, so it probably exaggerates differences between layers. The slab's free faces can set its gap. The melt's height is fixed by an assumed volume for each oxide, which the added thickness mostly repeats.", "note": "This is one small glass. Its step scatters from glass to glass by 0.6 to 1.2 V, depending on the layer, so only the mean of many is a prediction. A state's shares are as the DFT code divides it among the atoms, and another division would give other shares.", "zero_of_the_shifts": "The blank only adds HfO₂ to HfO₂, which should shift nothing, yet its vacuum step lies 0.26 ± 0.05 V from that of the stack with no layer, for an unknown cause. So the zero of these shifts is unsure by about that much, and those from the blank were mostly more negative than the measured ones.", "threshold_shift_of_all_cells_V": {"mean": -0.467, "standard_error": 0.072, "cells": 124, "mean_from_the_stack_with_no_layer": -0.209}, "r2SCAN": {"vacuum_step_hafnia_less_silica_eV": -0.403, "slab_gap_eV": 2.436, "highest_filled_state_shares": {"Si": 0.0, "O": 0.95, "Hf": 0.05, "Pb": 0.0, "Mo": 0.0}, "lowest_empty_state_shares": {"Si": 0.01, "O": 0.38, "Hf": 0.04, "Pb": 0.01, "Mo": 0.56}, "threshold_shift_V": -1.739, "largest_force_left_eV_per_angstrom": 0.054, "dopants": {"Mo": {"effective_coordination_number": 4.02, "oxygen_bond_angstrom": 1.794, "share_of_its_oxygens_on_Si": 0.08, "share_of_its_oxygens_on_Hf": 0.68}, "Pb": {"effective_coordination_number": 3.16, "oxygen_bond_angstrom": 2.345, "share_of_its_oxygens_on_Si": 0.33, "share_of_its_oxygens_on_Hf": 0.33}}, "Si_O_Si_bridges": 45, "oxygens_on_one_Si": 6, "O_O_bonds": 0}, "structure_from_the_learned_potentials": {"cell_angstrom": [10.5, 10.5, 31.0], "elements": "Si Si O O O Si O Si Si O O Si O O Si O O O O O O Si O O Si Si Si Si O O O Si O O O O Si O Si O O O O O Si O O O Si O O Si O Si O O Si O O O Si O Si O O O O O Si O Si O Hf O Hf O O O O O O O O O Hf Hf Hf Hf O O O O O O O Hf Hf Hf O O O O O Hf Hf O O O O Hf O Hf O O O Hf O Hf Hf O Hf O O Hf O O O O Hf Hf Hf O Hf O O O O O Hf O Hf O O O O O O Pb O O O O Mo O O Mo O O Mo Mo Mo O O O O Mo O O Pb O O O", "tags": "1101001110111000010010110100001001100010000000110111110001011111001110111111111111212121212221121122212222212222121221221212122121211121211112221111111111111111111111111111", "positions_angstrom": [[8.881, 5.294, 12.448], [5.792, 7.616, 9.767], [6.332, 1.3, 5.413], [2.974, 5.285, 10.522], [5.314, 8.679, 8.62], [4.929, 1.329, 6.267], [6.495, 1.412, 13.071], [7.124, 3.649, 10.45], [3.085, 0.214, 11.381], [9.841, 3.925, 7.14], [5.515, 3.921, 10.392], [0.323, 7.191, 11.313], [0.736, 3.022, 11.755], [1.359, 10.039, 5.66], [8.41, 9.022, 7.607], [3.289, 8.158, 5.84], [5.456, 6.79, 6.636], [7.715, 4.491, 11.683], [3.045, 9.826, 7.853], [9.927, 9.384, 7.178], [4.34, 7.288, 10.394], [8.284, 3.799, 7.602], [3.051, 2.799, 10.261], [8.192, 6.423, 13.388], [10.483, 0.13, 6.305], [1.762, 8.718, 13.374], [7.74, 1.018, 6.187], [6.879, 6.454, 7.331], [4.402, 2.863, 6.347], [0.426, 1.409, 7.175], [1.698, 0.84, 10.754], [3.821, 6.833, 6.619], [3.861, 0.31, 5.576], [0.569, 9.666, 13.89], [5.38, 5.333, 13.025], [8.003, 7.577, 7.002], [0.567, 2.962, 7.566], [3.082, 6.84, 8.097], [1.468, 2.426, 10.444], [7.867, 2.301, 7.174], [8.279, 9.181, 9.199], [9.19, 0.723, 5.434], [6.716, 6.516, 8.95], [3.444, 5.372, 5.992], [4.472, 10.071, 8.626], [1.948, 3.514, 6.992], [8.161, 10.36, 16.942], [4.147, 10.432, 10.173], [2.856, 9.693, 6.222], [1.026, 7.381, 12.746], [7.366, 2.067, 10.72], [2.94, 6.722, 9.736], [6.804, 8.076, 10.954], [7.73, 1.267, 12.062], [8.104, 3.951, 9.194], [0.556, 2.949, 9.184], [3.469, 4.04, 6.942], [2.634, 9.372, 12.142], [7.447, 10.14, 6.969], [9.982, 5.805, 11.359], [3.952, 4.099, 9.996], [3.873, 1.155, 12.48], [10.318, 2.792, 13.056], [9.654, 4.234, 13.444], [3.98, 4.497, 8.447], [5.157, 0.792, 7.8], [1.464, 7.318, 10.147], [8.006, 10.223, 11.684], [5.004, 1.143, 13.648], [7.414, 4.981, 6.906], [8.188, 8.915, 10.763], [9.614, 8.303, 11.218], [4.097, 1.917, 21.366], [9.096, 1.757, 12.791], [7.004, 5.468, 21.886], [2.611, 0.425, 21.416], [9.473, 7.962, 21.896], [4.831, 6.526, 19.175], [0.398, 10.41, 20.464], [4.894, 6.459, 15.621], [7.897, 6.419, 20.44], [2.332, 8.034, 21.924], [2.357, 9.577, 25.578], [0.793, 2.855, 19.814], [2.355, 2.893, 24.053], [7.555, 1.75, 21.244], [5.854, 8.142, 24.058], [8.789, 1.829, 17.55], [4.105, 6.738, 23.572], [2.446, 5.653, 20.96], [9.356, 9.573, 25.583], [7.605, 9.26, 23.766], [2.354, 1.517, 25.525], [6.735, 7.845, 16.749], [7.902, 10.354, 21.342], [4.107, 0.228, 25.15], [5.762, 6.14, 17.533], [4.867, 9.935, 18.793], [2.356, 6.767, 25.528], [0.605, 9.26, 23.763], [0.608, 6.74, 23.572], [1.984, 4.888, 18.279], [0.605, 4.01, 23.76], [5.855, 2.894, 24.053], [7.606, 0.226, 25.151], [2.353, 4.325, 25.579], [7.604, 6.74, 23.572], [2.273, 2.875, 21.975], [4.104, 1.489, 23.569], [7.606, 5.477, 25.152], [0.608, 1.488, 23.567], [9.356, 2.893, 24.052], [5.306, 0.884, 20.202], [5.857, 4.322, 25.582], [6.659, 9.081, 19.04], [4.105, 5.477, 25.154], [7.607, 1.489, 23.568], [7.732, 8.534, 20.762], [0.606, 5.476, 25.151], [9.356, 6.764, 25.526], [0.704, 1.632, 21.457], [4.106, 4.011, 23.765], [5.181, 5.275, 21.546], [9.356, 8.143, 24.057], [7.696, 3.935, 20.733], [4.109, 9.263, 23.762], [9.356, 1.513, 25.521], [5.124, 4.112, 17.286], [2.357, 8.143, 24.056], [4.177, 6.944, 21.096], [0.606, 0.228, 25.149], [10.499, 5.374, 20.266], [0.644, 6.931, 21.374], [1.17, 8.03, 19.708], [5.855, 9.571, 25.587], [6.035, 7.808, 21.819], [9.356, 4.323, 25.58], [2.583, 10.379, 18.705], [4.52, 8.569, 15.277], [5.04, 10.342, 14.541], [8.794, 4.835, 19.384], [5.857, 1.511, 25.52], [7.606, 4.011, 23.763], [5.853, 6.762, 25.528], [9.346, 7.978, 16.313], [8.204, 1.724, 19.323], [4.87, 1.244, 17.468], [9.231, 5.386, 16.016], [0.139, 1.202, 16.988], [4.394, 8.895, 17.172], [4.769, 2.427, 14.708], [6.093, 7.961, 13.955], [6.226, 6.178, 14.207], [0.697, 2.317, 14.321], [7.101, 2.354, 16.403], [2.021, 9.571, 20.137], [9.393, 2.402, 21.947], [3.59, 3.243, 19.81], [1.523, 1.597, 15.868], [5.342, 2.57, 16.466], [2.063, 4.196, 19.804], [3.906, 8.841, 20.166], [2.789, 8.197, 14.483], [2.59, 2.756, 16.531], [2.496, 0.247, 15.592], [8.175, 8.666, 17.497], [9.333, 3.739, 17.694], [5.863, 2.663, 22.018], [9.025, 9.028, 14.144], [7.705, 5.77, 17.945], [9.041, 8.421, 19.029], [7.083, 5.066, 15.388]]}, "structure_after_r2SCAN": {"cell_angstrom": [10.5, 10.5, 31.0], "elements": "Si Si O O O Si O Si Si O O Si O O Si O O O O O O Si O O Si Si Si Si O O O Si O O O O Si O Si O O O O O Si O O O Si O O Si O Si O O Si O O O Si O Si O O O O O Si O Si O Hf O Hf O O O O O O O O O Hf Hf Hf Hf O O O O O O O Hf Hf Hf O O O O O Hf Hf O O O O Hf O Hf O O O Hf O Hf Hf O Hf O O Hf O O O O Hf Hf Hf O Hf O O O O O Hf O Hf O O O O O O Pb O O O O Mo O O Mo O O Mo Mo Mo O O O O Mo O O Pb O O O", "tags": "1101001110111000010010110100001001100010000000110111110001011111001110111111111111212121212221121122212222212222121221221212122121211121211112221111111111111111111111111111", "positions_angstrom": [[8.911, 5.257, 12.453], [5.798, 7.618, 9.768], [6.332, 1.3, 5.413], [3.01, 5.275, 10.531], [5.314, 8.679, 8.62], [4.929, 1.329, 6.267], [6.553, 1.36, 13.062], [7.146, 3.618, 10.456], [3.103, 0.204, 11.394], [9.841, 3.925, 7.14], [5.54, 3.891, 10.379], [0.34, 7.146, 11.304], [0.782, 3.034, 11.755], [1.359, 10.039, 5.66], [8.41, 9.022, 7.607], [3.289, 8.158, 5.84], [5.456, 6.79, 6.636], [7.749, 4.445, 11.69], [3.045, 9.826, 7.853], [9.927, 9.384, 7.178], [4.346, 7.286, 10.39], [8.284, 3.799, 7.602], [3.067, 2.791, 10.239], [8.223, 6.399, 13.369], [10.483, 0.13, 6.305], [1.786, 8.676, 13.373], [7.74, 1.018, 6.187], [6.879, 6.454, 7.331], [4.402, 2.863, 6.347], [0.426, 1.409, 7.175], [1.718, 0.842, 10.767], [3.821, 6.833, 6.619], [3.861, 0.31, 5.576], [0.58, 9.586, 13.918], [5.416, 5.269, 13.006], [8.003, 7.577, 7.002], [0.567, 2.962, 7.566], [3.082, 6.84, 8.097], [1.487, 2.424, 10.438], [7.867, 2.301, 7.174], [8.279, 9.181, 9.199], [9.19, 0.723, 5.434], [6.716, 6.516, 8.95], [3.444, 5.372, 5.992], [4.472, 10.071, 8.626], [1.948, 3.514, 6.992], [8.253, 10.295, 16.936], [4.152, 10.427, 10.171], [2.856, 9.693, 6.222], [1.06, 7.342, 12.723], [7.405, 2.037, 10.712], [2.953, 6.706, 9.736], [6.809, 8.082, 10.952], [7.787, 1.24, 12.054], [8.104, 3.951, 9.194], [0.556, 2.949, 9.184], [3.469, 4.04, 6.942], [2.63, 9.362, 12.138], [7.447, 10.14, 6.969], [10.007, 5.758, 11.356], [3.977, 4.088, 9.995], [3.918, 1.123, 12.492], [10.369, 2.781, 13.056], [9.687, 4.208, 13.454], [3.98, 4.497, 8.447], [5.157, 0.792, 7.8], [1.467, 7.277, 10.126], [8.073, 10.199, 11.678], [5.065, 1.098, 13.652], [7.414, 4.981, 6.906], [8.212, 8.889, 10.76], [9.628, 8.249, 11.192], [4.106, 1.835, 21.363], [9.154, 1.743, 12.766], [6.998, 5.384, 21.892], [2.62, 0.342, 21.409], [9.486, 7.882, 21.888], [4.848, 6.462, 19.175], [0.411, 10.324, 20.446], [4.915, 6.393, 15.605], [7.91, 6.333, 20.454], [2.339, 7.963, 21.923], [2.366, 9.487, 25.578], [0.798, 2.757, 19.818], [2.364, 2.803, 24.053], [7.572, 1.673, 21.259], [5.863, 8.052, 24.059], [8.865, 1.758, 17.579], [4.114, 6.648, 23.573], [2.454, 5.57, 20.964], [9.365, 9.483, 25.583], [7.614, 9.17, 23.766], [2.363, 1.427, 25.525], [6.753, 7.805, 16.707], [7.92, 10.272, 21.32], [4.116, 0.137, 25.15], [5.772, 6.109, 17.535], [4.872, 9.861, 18.79], [2.364, 6.677, 25.528], [0.614, 9.17, 23.763], [0.617, 6.649, 23.572], [1.978, 4.788, 18.296], [0.614, 3.92, 23.76], [5.864, 2.804, 24.053], [7.615, 0.136, 25.151], [2.362, 4.235, 25.58], [7.612, 6.65, 23.572], [2.277, 2.8, 21.967], [4.113, 1.399, 23.569], [7.615, 5.387, 25.152], [0.617, 1.398, 23.567], [9.364, 2.802, 24.053], [5.304, 0.806, 20.188], [5.866, 4.231, 25.582], [6.671, 8.99, 19.019], [4.114, 5.387, 25.154], [7.616, 1.398, 23.568], [7.74, 8.453, 20.753], [0.615, 5.386, 25.151], [9.365, 6.674, 25.526], [0.718, 1.536, 21.456], [4.115, 3.921, 23.765], [5.184, 5.194, 21.53], [9.364, 8.052, 24.057], [7.711, 3.851, 20.744], [4.117, 9.173, 23.762], [9.364, 1.422, 25.522], [5.215, 4.058, 17.273], [2.365, 8.053, 24.056], [4.178, 6.871, 21.1], [0.615, 0.137, 25.149], [10.504, 5.289, 20.291], [0.658, 6.856, 21.374], [1.202, 7.936, 19.695], [5.864, 9.481, 25.587], [6.046, 7.719, 21.816], [9.365, 4.233, 25.58], [2.605, 10.299, 18.686], [4.57, 8.514, 15.269], [5.097, 10.292, 14.539], [8.799, 4.77, 19.411], [5.865, 1.421, 25.52], [7.615, 3.921, 23.763], [5.862, 6.672, 25.528], [9.361, 7.891, 16.31], [8.248, 1.631, 19.327], [4.92, 1.179, 17.452], [9.253, 5.343, 16.067], [0.246, 1.203, 17.006], [4.413, 8.815, 17.162], [4.857, 2.385, 14.7], [6.126, 7.904, 13.939], [6.247, 6.119, 14.2], [0.754, 2.284, 14.308], [7.176, 2.271, 16.417], [2.034, 9.489, 20.118], [9.41, 2.312, 21.946], [3.606, 3.16, 19.801], [1.6, 1.573, 15.849], [5.42, 2.506, 16.464], [2.072, 4.098, 19.823], [3.932, 8.767, 20.168], [2.844, 8.154, 14.45], [2.704, 2.72, 16.475], [2.548, 0.212, 15.543], [8.196, 8.602, 17.498], [9.341, 3.683, 17.722], [5.871, 2.576, 22.014], [9.035, 8.931, 14.166], [7.708, 5.727, 17.948], [9.053, 8.333, 19.026], [7.125, 5.0, 15.345]]}, "run_times": ["melt and quench of 2 cells with the learned potential PET-MAD, 64 runs (172 atoms): 2,298 to 9,386 s each on 4 vCPUs (AMD EPYC, Intel Xeon).", "r²SCAN relaxation, 128 runs (172 atoms): 112 to 1,208 s each on 16 vCPUs (AMD EPYC, Intel Xeon).", "HSE06 single point, 4 runs (172 atoms): 526 to 946 s each on 16 vCPUs (AMD EPYC, Intel Xeon)."]}